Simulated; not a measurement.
{"material": "amorphous Al₂O₃ on InSb", "family": "amorphous insulators on silicon, germanium and other cubic channels", "design": {"channel": "InSb", "host": "Al", "guest": null, "share": 0.2, "nitrogen": 0}, "what": "one periodic stack of amorphous Al₂O₃ and InSb(001), with two interfaces", "formula": "Al86In48O141Sb40", "method": "A stack is periodic, with two abrupt interfaces on InSb(001), and has no native oxide, interlayer, hydrogen or fixed charge. Both of the channel's faces end in In. The insulator has just enough extra anions to take the electrons of the faces' cut bonds. The insulator was melted and quenched between the faces by the learned potential PET-MAD, with every mass set to 25 u, under restraints that keep the channel whole, its back bonds free of anions, the anions apart and the film unpolarised. Then r²SCAN relaxed it for up to about eight steps at one k-point, with the channel's inner planes held, and lined up the two sides by the potentials at their atoms. The insulator's edges are medians over 6 cells of the glass alone, which PET-MAD quenched and r²SCAN relaxed. They are from PBE0 with 1/ε∞ of exact exchange, in one snapshot of PET-MAD's zero-point and 300 K vibrations. The channel's edges are HSE06's at r²SCAN's lattice, with the valence edge raised as spin–orbit coupling raises r²SCAN's. The code is our DFT code, but for the channel's lattice and spin–orbit shift and the glass's ε∞, which are VASP's.", "check_against_measurements": {"summary": "This method failed its check, against internal photoemission from one group on 12 channels and photoemission from seven groups on silicon. Between channels, a change in the insulator's conduction edge over the channel's valence edge was 0.68 eV off (root mean square), where 0.5 was allowed and predicting no change gives 0.70. A change of insulator was 0.69 eV off for electrons, against 0.64, and 0.87 for holes, against 0.92. Without silica, both were about twice as far off as predicting no change. Against internal photoemission, the conduction edges of insulators other than silica lay 0.5 eV too low on silicon, on average, and 0.5 eV too high on germanium. Barriers for holes were 0.7 eV too high on average, and Al₂O₃'s and HfO₂'s on silicon 0.9 to 2.3 eV too high. Nine of the alloy channels weren't compared, SiGe among them. The channel's gap, which the barrier for electrons subtracts, is unchecked, as are the density, the permittivity and the bonds.", "properties": {}}, "caveats": ["The potential feels no long-range field, and it sets where the ions near the interface end up, and so the interface's dipole. Melting eight pairs again in r²SCAN moved their mean barriers by up to 0.7 eV, and the standard errors leave that out.", "A stack has a gap if r²SCAN gives it over 0.3 eV at its one k-point. The others are averaged in, and the mean is unsound if they are the majority.", "By our own rule, a cell is partly crystallised if its cations' strongest Bragg peak is over half a perfect crystal's. Glassy ones have 0.15 to 0.4 of it, and some lie between.", "The hybrid's gaps of these glasses can miss those of real films by about 2 eV either way. Silica's is 9.9 eV against a measured 8.9 (Afanas'ev and Stesmans, 2000)."], "caution": "Some of these results are doubtful; see the notes after them.", "against_photoemission": "In this design's mean, the insulator's conduction edge over the channel's valence edge is 0.39 eV above one group's measured value, and the barrier for holes is 0.81 eV above what follows from that group's gap of the insulator.", "this_stack": {"electron_barrier_ev": 3.149, "hole_barrier_ev": 4.084, "r2scan_gap_at_one_k_point_ev": 1.073}, "mean_of_all_stacks": {"electron_barrier_ev": 3.418, "hole_barrier_ev": 3.815, "percent_with_a_gap": 100.0}, "partly_crystallised": false, "strongest_bragg_peak_of_the_cations": 0.179, "mean_atom_of_the_channel_faces": {"bonds_to_insulator_anions": 2.5, "bonds_to_insulator_cations": 0.625, "bonds_along_the_face": 0.0, "share_with_under_four_bonds": 0.0}, "largest_force_left_ev_angstrom": 0.108, "quench_ps": 13.8, "structure_from_learned_potential": {"lattice_angstrom": [[13.113, 0.0, 0.0], [0.0, 13.113, 0.0], [0.0, 0.0, 33.507]], "sites_fractional": [["In", 0.0248, 0.9942, 0.481], ["In", 0.2706, 0.301, 0.5013], ["In", 0.9758, 0.4707, 0.4774], ["In", 0.2982, 0.7838, 0.4974], ["In", 0.5398, 0.052, 0.4634], ["In", 0.7502, 0.2574, 0.5008], ["In", 0.479, 0.4889, 0.4655], ["In", 0.7834, 0.8063, 0.4947], ["Sb", 0.1335, 0.3668, 0.4387], ["Sb", 0.3666, 0.1539, 0.4373], ["Sb", 0.151, 0.8655, 0.4385], ["Sb", 0.3615, 0.6423, 0.435], ["Sb", 0.6393, 0.3684, 0.4389], ["Sb", 0.8854, 0.1358, 0.446], ["Sb", 0.6399, 0.8765, 0.4343], ["Sb", 0.871, 0.6406, 0.4448], ["In", 0.0013, 0.2479, 0.3908], ["In", 0.2606, 0.0081, 0.3909], ["In", 0.004, 0.7515, 0.3927], ["In", 0.2453, 0.5001, 0.3897], ["In", 0.5064, 0.2564, 0.3889], ["In", 0.7648, 0.012, 0.3918], ["In", 0.5052, 0.755, 0.3896], ["In", 0.7551, 0.508, 0.3926], ["Sb", 0.125, 0.125, 0.3424], ["Sb", 0.375, 0.375, 0.3424], ["Sb", 0.125, 0.625, 0.3424], ["Sb", 0.375, 0.875, 0.3424], ["Sb", 0.625, 0.125, 0.3424], ["Sb", 0.875, 0.375, 0.3424], ["Sb", 0.625, 0.625, 0.3424], ["Sb", 0.875, 0.875, 0.3424], ["In", 0.0, 0.0, 0.2935], ["In", 0.25, 0.25, 0.2935], ["In", 0.0, 0.5, 0.2935], ["In", 0.25, 0.75, 0.2935], ["In", 0.5, 0.0, 0.2935], ["In", 0.75, 0.25, 0.2935], ["In", 0.5, 0.5, 0.2935], ["In", 0.75, 0.75, 0.2935], ["Sb", 0.125, 0.375, 0.2446], ["Sb", 0.375, 0.125, 0.2446], ["Sb", 0.125, 0.875, 0.2446], ["Sb", 0.375, 0.625, 0.2446], ["Sb", 0.625, 0.375, 0.2446], ["Sb", 0.875, 0.125, 0.2446], ["Sb", 0.625, 0.875, 0.2446], ["Sb", 0.875, 0.625, 0.2446], ["In", 0.0, 0.25, 0.1957], ["In", 0.25, 0.0, 0.1957], ["In", 0.0, 0.75, 0.1957], ["In", 0.25, 0.5, 0.1957], ["In", 0.5, 0.25, 0.1957], ["In", 0.75, 0.0, 0.1957], ["In", 0.5, 0.75, 0.1957], ["In", 0.75, 0.5, 0.1957], ["Sb", 0.125, 0.125, 0.1468], ["Sb", 0.375, 0.375, 0.1468], ["Sb", 0.125, 0.625, 0.1468], ["Sb", 0.375, 0.875, 0.1468], ["Sb", 0.625, 0.125, 0.1468], ["Sb", 0.875, 0.375, 0.1468], ["Sb", 0.625, 0.625, 0.1468], ["Sb", 0.875, 0.875, 0.1468], ["In", 0.9993, 0.0055, 0.0962], ["In", 0.2517, 0.2463, 0.097], ["In", 0.0168, 0.4823, 0.1004], ["In", 0.2496, 0.7488, 0.0981], ["In", 0.5059, 0.9973, 0.0997], ["In", 0.7543, 0.245, 0.0933], ["In", 0.5094, 0.4888, 0.0986], ["In", 0.7646, 0.7343, 0.1013], ["Sb", 0.1593, 0.396, 0.0482], ["Sb", 0.3803, 0.1173, 0.0506], ["Sb", 0.1211, 0.8652, 0.0464], ["Sb", 0.3794, 0.6195, 0.0536], ["Sb", 0.6378, 0.3879, 0.0441], ["Sb", 0.9016, 0.1393, 0.0413], ["Sb", 0.6582, 0.8825, 0.0591], ["Sb", 0.8888, 0.6063, 0.0567], ["In", 0.0356, 0.3171, 0.9887], ["In", 0.2799, 0.9602, 0.0055], ["In", 0.009, 0.7166, 0.0025], ["In", 0.2575, 0.5633, 0.9884], ["In", 0.5025, 0.2522, 0.0043], ["In", 0.8187, 0.9562, 0.0099], ["In", 0.5222, 0.7581, 0.0233], ["In", 0.7933, 0.505, 0.9922], ["O", 0.3465, 0.1658, 0.8861], ["Al", 0.1357, 0.0127, 0.5759], ["Al", 0.8208, 0.6879, 0.8131], ["Al", 0.7259, 0.1636, 0.6071], ["Al", 0.3818, 0.769, 0.5935], ["Al", 0.9341, 0.5399, 0.8455], ["Al", 0.769, 0.3029, 0.8393], ["O", 0.5522, 0.8759, 0.8531], ["O", 0.7308, 0.0458, 0.784], ["O", 0.641, 0.1884, 0.9771], ["O", 0.4312, 0.9823, 0.6597], ["O", 0.4681, 0.709, 0.8595], ["Al", 0.0996, 0.31, 0.9041], ["O", 0.1945, 0.2807, 0.821], ["O", 0.9447, 0.679, 0.8366], ["O", 0.5805, 0.0849, 0.717], ["O", 0.0777, 0.0934, 0.6117], ["O", 0.0201, 0.2763, 0.7831], ["Al", 0.397, 0.5679, 0.7058], ["O", 0.4895, 0.4929, 0.8859], ["O", 0.7419, 0.6447, 0.9694], ["O", 0.6607, 0.2815, 0.6361], ["Al", 0.4664, 0.7361, 0.7401], ["O", 0.8798, 0.8283, 0.985], ["O", 0.1506, 0.3717, 0.7423], ["O", 0.2287, 0.5755, 0.6751], ["O", 0.7378, 0.7277, 0.6935], ["Al", 0.4674, 0.4392, 0.5499], ["O", 0.7485, 0.8957, 0.6359], ["Al", 0.7819, 0.9951, 0.6714], ["O", 0.3425, 0.8814, 0.7969], ["O", 0.2829, 0.1175, 0.651], ["O", 0.8604, 0.3389, 0.8734], ["O", 0.5282, 0.0616, 0.9263], ["O", 0.9701, 0.3706, 0.5837], ["Al", 0.0203, 0.5567, 0.9362], ["O", 0.5138, 0.5512, 0.522], ["Al", 0.2485, 0.803, 0.813], ["O", 0.8044, 0.5554, 0.8266], ["O", 0.0399, 0.7246, 0.5567], ["Al", 0.4804, 0.1801, 0.9062], ["O", 0.5802, 0.4742, 0.5902], ["O", 0.2499, 0.6827, 0.786], ["Al", 0.8359, 0.7915, 0.719], ["Al", 0.8033, 0.0422, 0.8291], ["O", 0.3695, 0.1889, 0.8021], ["Al", 0.2284, 0.6971, 0.897], ["Al", 0.0935, 0.1869, 0.8137], ["O", 0.4697, 0.1983, 0.677], ["Al", 0.9865, 0.6076, 0.5678], ["Al", 0.946, 0.4577, 0.6866], ["O", 0.5034, 0.6061, 0.7383], ["Al", 0.6129, 0.085, 0.7674], ["O", 0.414, 0.2527, 0.9502], ["Al", 0.2394, 0.4715, 0.8981], ["Al", 0.5321, 0.5389, 0.7818], ["O", 0.6736, 0.1147, 0.4929], ["O", 0.2928, 0.6941, 0.9439], ["O", 0.4581, 0.8637, 0.7209], ["O", 0.7649, 0.3814, 0.9469], ["O", 0.3778, 0.0421, 0.7403], ["Al", 0.4842, 0.5467, 0.6146], ["O", 0.169, 0.0281, 0.8962], ["O", 0.847, 0.6984, 0.7608], ["Al", 0.1498, 0.7643, 0.5848], ["Al", 0.304, 0.1427, 0.7601], ["O", 0.7142, 0.0466, 0.5824], ["Al", 0.1546, 0.0915, 0.6578], ["O", 0.8551, 0.3896, 0.5095], ["O", 0.1104, 0.5973, 0.9749], ["O", 0.0841, 0.1709, 0.6926], ["Al", 0.769, 0.6778, 0.5742], ["O", 0.9736, 0.2902, 0.9292], ["O", 0.8949, 0.1134, 0.7347], ["O", 0.0761, 0.4669, 0.6782], ["Al", 0.9436, 0.073, 0.6156], ["Al", 0.2056, 0.4548, 0.7037], ["Al", 0.8122, 0.0504, 0.9139], ["Al", 0.5448, 0.379, 0.8764], ["O", 0.0331, 0.5085, 0.5362], ["O", 0.4667, 0.1095, 0.5944], ["O", 0.4453, 0.8471, 0.921], ["Al", 0.4223, 0.5827, 0.86], ["Al", 0.7843, 0.9224, 0.5834], ["O", 0.0462, 0.2292, 0.8653], ["Al", 0.3141, 0.2627, 0.8469], ["Al", 0.6397, 0.3508, 0.5871], ["Al", 0.0638, 0.8702, 0.7048], ["O", 0.7004, 0.4939, 0.6761], ["Al", 0.2975, 0.0412, 0.8988], ["Al", 0.1398, 0.7202, 0.7577], ["Al", 0.5401, 0.6735, 0.5407], ["O", 0.339, 0.7883, 0.6434], ["Al", 0.9222, 0.3693, 0.7797], ["Al", 0.3362, 0.2435, 0.6655], ["O", 0.9123, 0.9729, 0.5827], ["Al", 0.9673, 0.8488, 0.5593], ["O", 0.8654, 0.1854, 0.6104], ["O", 0.7062, 0.1048, 0.6578], ["O", 0.5991, 0.2157, 0.7837], ["O", 0.2793, 0.7913, 0.8646], ["Al", 0.4216, 0.2201, 0.5744], ["Al", 0.3814, 0.0216, 0.6125], ["Al", 0.8797, 0.3183, 0.615], ["O", 0.6696, 0.5946, 0.8953], ["O", 0.5497, 0.9758, 0.9917], ["O", 0.5855, 0.4239, 0.7716], ["O", 0.3406, 0.1763, 0.533], ["Al", 0.8854, 0.4009, 0.9209], ["O", 0.8209, 0.1718, 0.8416], ["O", 0.6775, 0.2878, 0.7113], ["Al", 0.408, 0.7526, 0.9538], ["O", 0.1694, 0.2695, 0.9479], ["O", 0.7261, 0.7703, 0.8342], ["O", 0.6088, 0.6093, 0.8158], ["O", 0.9276, 0.5175, 0.8964], ["O", 0.3858, 0.974, 0.8669], ["O", 0.9394, 0.8768, 0.5086], ["Al", 0.9156, 0.2103, 0.8859], ["Al", 0.7644, 0.6056, 0.6699], ["Al", 0.6641, 0.0323, 0.5341], ["O", 0.9191, 0.4568, 0.7395], ["Al", 0.2886, 0.5499, 0.7872], ["O", 0.3477, 0.2843, 0.6115], ["O", 0.4126, 0.5456, 0.8087], ["O", 0.5841, 0.2798, 0.9093], ["O", 0.8454, 0.7913, 0.5741], ["Al", 0.4171, 0.8364, 0.8695], ["Al", 0.4351, 0.9285, 0.7666], ["Al", 0.0943, 0.4128, 0.5676], ["O", 0.3432, 0.9447, 0.5098], ["O", 0.103, 0.9801, 0.6786], ["O", 0.7904, 0.924, 0.7187], ["O", 0.9928, 0.449, 0.814], ["Al", 0.8439, 0.007, 0.756], ["O", 0.7894, 0.1827, 0.917], ["O", 0.0959, 0.6918, 0.8948], ["Al", 0.4548, 0.9064, 0.5364], ["O", 0.4766, 0.6699, 0.5893], ["O", 0.0928, 0.8881, 0.5807], ["Al", 0.7262, 0.3686, 0.6723], ["Al", 0.6809, 0.7826, 0.6501], ["O", 0.2751, 0.3732, 0.6685], ["O", 0.7277, 0.6699, 0.6238], ["Al", 0.867, 0.4433, 0.5569], ["Al", 0.6835, 0.5358, 0.8505], ["O", 0.2022, 0.4825, 0.8143], ["Al", 0.6119, 0.1901, 0.6809], ["O", 0.1084, 0.4525, 0.908], ["O", 0.5388, 0.9991, 0.524], ["Al", 0.2965, 0.3122, 0.9398], ["O", 0.2708, 0.7566, 0.5611], ["O", 0.7004, 0.7912, 0.9241], ["O", 0.1435, 0.0479, 0.5247], ["O", 0.8899, 0.584, 0.6878], ["O", 0.1661, 0.3252, 0.5437], ["Al", 0.0306, 0.9353, 0.8004], ["O", 0.1662, 0.7809, 0.7105], ["O", 0.4646, 0.7773, 0.5212], ["O", 0.1702, 0.1441, 0.7683], ["O", 0.2957, 0.449, 0.9476], ["O", 0.2876, 0.2225, 0.7176], ["Al", 0.1528, 0.2398, 0.7304], ["Al", 0.641, 0.6709, 0.9354], ["Al", 0.1237, 0.3876, 0.797], ["Al", 0.5789, 0.7499, 0.8277], ["O", 0.5242, 0.6872, 0.9632], ["O", 0.7615, 0.976, 0.8727], ["O", 0.8663, 0.3607, 0.6649], ["O", 0.1586, 0.702, 0.6304], ["O", 0.268, 0.0186, 0.5818], ["Al", 0.7541, 0.8382, 0.8798], ["O", 0.6655, 0.3947, 0.8508], ["O", 0.0022, 0.57, 0.6157], ["Al", 0.4952, 0.2124, 0.8174], ["O", 0.0538, 0.6251, 0.7524], ["O", 0.3592, 0.6986, 0.7093], ["Al", 0.9321, 0.6, 0.7389], ["Al", 0.5088, 0.0016, 0.8469], ["O", 0.5211, 0.0125, 0.793], ["O", 0.8542, 0.5806, 0.5584], ["O", 0.7895, 0.3325, 0.7876], ["O", 0.9114, 0.0318, 0.6638], ["Al", 0.2488, 0.7136, 0.6742], ["O", 0.9409, 0.6636, 0.9502], ["Al", 0.0532, 0.0133, 0.8746], ["O", 0.0288, 0.8873, 0.8555], ["O", 0.9553, 0.7971, 0.6989], ["O", 0.1242, 0.8293, 0.7913], ["O", 0.3979, 0.8437, 0.9936], ["Al", 0.1206, 0.5612, 0.6396], ["Al", 0.4586, 0.9551, 0.9534], ["Al", 0.4503, 0.0725, 0.6975], ["O", 0.5539, 0.7933, 0.6538], ["Al", 0.6984, 0.2653, 0.939], ["O", 0.8764, 0.7981, 0.8979], ["Al", 0.2823, 0.0547, 0.5297], ["O", 0.0176, 0.9558, 0.7447], ["O", 0.9402, 0.0688, 0.8974], ["O", 0.4515, 0.3131, 0.8476], ["Al", 0.6645, 0.3259, 0.762], ["O", 0.7005, 0.2406, 0.562], ["Al", 0.4442, 0.8505, 0.6688], ["O", 0.7467, 0.0055, 0.9553], ["O", 0.5366, 0.131, 0.8559], ["O", 0.5155, 0.3131, 0.5618], ["O", 0.4502, 0.5293, 0.6625], ["O", 0.6718, 0.7008, 0.5399], ["O", 0.3823, 0.4816, 0.5881], ["Al", 0.295, 0.4091, 0.617], ["Al", 0.9979, 0.0649, 0.7077], ["O", 0.8897, 0.9592, 0.8027], ["Al", 0.9946, 0.765, 0.8742], ["O", 0.267, 0.3427, 0.8871], ["O", 0.9451, 0.4566, 0.967], ["Al", 0.831, 0.7439, 0.9471], ["O", 0.428, 0.8964, 0.5873], ["O", 0.0616, 0.0568, 0.8236], ["O", 0.3341, 0.0103, 0.9493], ["O", 0.3088, 0.5029, 0.7377], ["O", 0.524, 0.7867, 0.7822], ["Al", 0.6248, 0.0583, 0.9648], ["O", 0.7296, 0.9146, 0.5341], ["O", 0.2912, 0.5833, 0.8783], ["O", 0.7795, 0.3959, 0.5927], ["O", 0.1757, 0.4673, 0.6044], ["O", 0.3926, 0.4005, 0.5064]]}, "structure_after_r2scan": {"lattice_angstrom": [[13.113, 0.0, 0.0], [0.0, 13.113, 0.0], [0.0, 0.0, 33.507]], "sites_fractional": [["In", 0.011, 0.9932, 0.4833], ["In", 0.2501, 0.2984, 0.503], ["In", 0.961, 0.4673, 0.4793], ["In", 0.2787, 0.7801, 0.498], ["In", 0.5303, 0.049, 0.4636], ["In", 0.7319, 0.2558, 0.5024], ["In", 0.4622, 0.4851, 0.467], ["In", 0.7706, 0.806, 0.4957], ["Sb", 0.1215, 0.368, 0.4396], ["Sb", 0.36, 0.1525, 0.4381], ["Sb", 0.1391, 0.868, 0.4394], ["Sb", 0.3524, 0.6418, 0.4352], ["Sb", 0.627, 0.3704, 0.4405], ["Sb", 0.8763, 0.1365, 0.4478], ["Sb", 0.6336, 0.8768, 0.4341], ["Sb", 0.8637, 0.6393, 0.446], ["In", 0.9963, 0.243, 0.3912], ["In", 0.2575, 0.005, 0.3913], ["In", 0.9992, 0.7469, 0.3931], ["In", 0.2408, 0.4962, 0.39], ["In", 0.502, 0.2524, 0.3891], ["In", 0.7628, 0.0105, 0.3919], ["In", 0.5005, 0.7503, 0.3898], ["In", 0.7508, 0.5052, 0.3933], ["Sb", 0.125, 0.125, 0.3424], ["Sb", 0.375, 0.375, 0.3424], ["Sb", 0.125, 0.625, 0.3424], ["Sb", 0.375, 0.875, 0.3424], ["Sb", 0.625, 0.125, 0.3424], ["Sb", 0.875, 0.375, 0.3424], ["Sb", 0.625, 0.625, 0.3424], ["Sb", 0.875, 0.875, 0.3424], ["In", 0.0, 0.0, 0.2935], ["In", 0.25, 0.25, 0.2935], ["In", 0.0, 0.5, 0.2935], ["In", 0.25, 0.75, 0.2935], ["In", 0.5, 0.0, 0.2935], ["In", 0.75, 0.25, 0.2935], ["In", 0.5, 0.5, 0.2935], ["In", 0.75, 0.75, 0.2935], ["Sb", 0.125, 0.375, 0.2446], ["Sb", 0.375, 0.125, 0.2446], ["Sb", 0.125, 0.875, 0.2446], ["Sb", 0.375, 0.625, 0.2446], ["Sb", 0.625, 0.375, 0.2446], ["Sb", 0.875, 0.125, 0.2446], ["Sb", 0.625, 0.875, 0.2446], ["Sb", 0.875, 0.625, 0.2446], ["In", 0.0, 0.25, 0.1957], ["In", 0.25, 0.0, 0.1957], ["In", 0.0, 0.75, 0.1957], ["In", 0.25, 0.5, 0.1957], ["In", 0.5, 0.25, 0.1957], ["In", 0.75, 0.0, 0.1957], ["In", 0.5, 0.75, 0.1957], ["In", 0.75, 0.5, 0.1957], ["Sb", 0.125, 0.125, 0.1468], ["Sb", 0.375, 0.375, 0.1468], ["Sb", 0.125, 0.625, 0.1468], ["Sb", 0.375, 0.875, 0.1468], ["Sb", 0.625, 0.125, 0.1468], ["Sb", 0.875, 0.375, 0.1468], ["Sb", 0.625, 0.625, 0.1468], ["Sb", 0.875, 0.875, 0.1468], ["In", 0.9979, 0.0064, 0.0958], ["In", 0.2487, 0.2493, 0.0972], ["In", 0.0142, 0.4857, 0.1001], ["In", 0.249, 0.7483, 0.0975], ["In", 0.5009, 0.0016, 0.1003], ["In", 0.7509, 0.2474, 0.0927], ["In", 0.5001, 0.4977, 0.0971], ["In", 0.7673, 0.7308, 0.103], ["Sb", 0.1485, 0.3912, 0.0465], ["Sb", 0.3687, 0.1126, 0.05], ["Sb", 0.1081, 0.8577, 0.047], ["Sb", 0.3802, 0.6314, 0.0494], ["Sb", 0.6235, 0.3831, 0.0438], ["Sb", 0.8947, 0.1373, 0.0395], ["Sb", 0.6594, 0.883, 0.0644], ["Sb", 0.8779, 0.5991, 0.0558], ["In", 0.0141, 0.3022, 0.9902], ["In", 0.2595, 0.9592, 0.0061], ["In", 0.995, 0.7106, 0.0014], ["In", 0.24, 0.555, 0.9902], ["In", 0.4863, 0.2475, 0.0032], ["In", 0.8072, 0.9512, 0.0098], ["In", 0.5215, 0.7886, 0.0173], ["In", 0.772, 0.4955, 0.9931], ["O", 0.3223, 0.1576, 0.8868], ["Al", 0.119, 0.0101, 0.5796], ["Al", 0.7982, 0.6789, 0.8142], ["Al", 0.7031, 0.1599, 0.6084], ["Al", 0.3616, 0.7645, 0.5945], ["Al", 0.9115, 0.5317, 0.847], ["Al", 0.7467, 0.2939, 0.8401], ["O", 0.5287, 0.8687, 0.853], ["O", 0.7016, 0.0367, 0.7846], ["O", 0.6216, 0.1749, 0.9783], ["O", 0.4058, 0.9764, 0.6597], ["O", 0.4495, 0.6997, 0.862], ["Al", 0.0778, 0.3022, 0.905], ["O", 0.1711, 0.2751, 0.8218], ["O", 0.9221, 0.6702, 0.8378], ["O", 0.548, 0.0814, 0.7166], ["O", 0.0573, 0.0907, 0.6145], ["O", 0.9969, 0.269, 0.7829], ["Al", 0.3697, 0.5656, 0.707], ["O", 0.4679, 0.4833, 0.8874], ["O", 0.7241, 0.6369, 0.9706], ["O", 0.6383, 0.2783, 0.6372], ["Al", 0.4424, 0.7319, 0.7423], ["O", 0.865, 0.8214, 0.9851], ["O", 0.1222, 0.3732, 0.7445], ["O", 0.201, 0.5754, 0.6781], ["O", 0.7138, 0.7226, 0.6945], ["Al", 0.4464, 0.435, 0.5512], ["O", 0.7254, 0.8911, 0.6369], ["Al", 0.7567, 0.9915, 0.6724], ["O", 0.3132, 0.8781, 0.7948], ["O", 0.258, 0.1208, 0.6585], ["O", 0.838, 0.3297, 0.8742], ["O", 0.5028, 0.0565, 0.9295], ["O", 0.9488, 0.3678, 0.586], ["Al", 0.9984, 0.5438, 0.9382], ["O", 0.4962, 0.5456, 0.5236], ["Al", 0.2231, 0.7985, 0.8132], ["O", 0.7825, 0.5462, 0.8277], ["O", 0.0207, 0.7227, 0.5575], ["Al", 0.456, 0.1723, 0.9069], ["O", 0.5572, 0.4697, 0.5922], ["O", 0.2246, 0.6774, 0.7869], ["Al", 0.8115, 0.7864, 0.72], ["Al", 0.7752, 0.0343, 0.8296], ["O", 0.3453, 0.1824, 0.8035], ["Al", 0.2088, 0.6909, 0.8975], ["Al", 0.0692, 0.1803, 0.8146], ["O", 0.4437, 0.2016, 0.6778], ["Al", 0.9651, 0.6071, 0.5692], ["Al", 0.9215, 0.4526, 0.6878], ["O", 0.476, 0.5997, 0.7392], ["Al", 0.5851, 0.078, 0.7665], ["O", 0.3916, 0.2466, 0.9507], ["Al", 0.217, 0.4647, 0.8987], ["Al", 0.5081, 0.5332, 0.7827], ["O", 0.662, 0.1109, 0.4943], ["O", 0.2714, 0.6868, 0.9449], ["O", 0.4345, 0.861, 0.7231], ["O", 0.7428, 0.3708, 0.9476], ["O", 0.3451, 0.0441, 0.7384], ["Al", 0.4607, 0.5431, 0.6156], ["O", 0.1459, 0.0179, 0.8966], ["O", 0.8238, 0.6924, 0.762], ["Al", 0.1304, 0.7614, 0.5855], ["Al", 0.2768, 0.1451, 0.7609], ["O", 0.6958, 0.0427, 0.584], ["Al", 0.1307, 0.0915, 0.6618], ["O", 0.8392, 0.3864, 0.5104], ["O", 0.0916, 0.588, 0.9755], ["O", 0.0551, 0.1699, 0.6955], ["Al", 0.7483, 0.6751, 0.5751], ["O", 0.9519, 0.2811, 0.93], ["O", 0.8647, 0.108, 0.7358], ["O", 0.0509, 0.4625, 0.6789], ["Al", 0.9224, 0.0703, 0.6173], ["Al", 0.1788, 0.4536, 0.7057], ["Al", 0.7921, 0.0417, 0.9144], ["Al", 0.5235, 0.3696, 0.8781], ["O", 0.0114, 0.5054, 0.5385], ["O", 0.4488, 0.1065, 0.5957], ["O", 0.42, 0.8384, 0.9213], ["Al", 0.402, 0.5744, 0.8616], ["Al", 0.7651, 0.9182, 0.5849], ["O", 0.0236, 0.2223, 0.8659], ["Al", 0.2902, 0.2552, 0.848], ["Al", 0.6173, 0.3468, 0.5882], ["Al", 0.0387, 0.8679, 0.7062], ["O", 0.6756, 0.4901, 0.677], ["Al", 0.2738, 0.0332, 0.8987], ["Al", 0.1155, 0.7147, 0.7578], ["Al", 0.5203, 0.6691, 0.5413], ["O", 0.3162, 0.787, 0.6437], ["Al", 0.8986, 0.3625, 0.7804], ["Al", 0.3088, 0.2473, 0.6687], ["O", 0.893, 0.9693, 0.5846], ["Al", 0.9492, 0.8472, 0.5611], ["O", 0.8432, 0.1822, 0.6117], ["O", 0.6808, 0.1011, 0.6591], ["O", 0.5747, 0.208, 0.7848], ["O", 0.26, 0.7833, 0.864], ["Al", 0.3982, 0.2171, 0.5773], ["Al", 0.3735, 0.0074, 0.6101], ["Al", 0.8561, 0.3152, 0.616], ["O", 0.6503, 0.5845, 0.8968], ["O", 0.5355, 0.9476, 0.9879], ["O", 0.5608, 0.4175, 0.7727], ["O", 0.3183, 0.174, 0.5354], ["Al", 0.8631, 0.3908, 0.922], ["O", 0.7963, 0.1629, 0.8424], ["O", 0.6519, 0.283, 0.7125], ["Al", 0.3863, 0.7448, 0.9554], ["O", 0.1465, 0.2623, 0.9494], ["O", 0.7045, 0.7606, 0.8362], ["O", 0.5865, 0.5984, 0.8177], ["O", 0.9055, 0.5077, 0.8978], ["O", 0.3623, 0.9651, 0.8672], ["O", 0.9241, 0.8766, 0.5103], ["Al", 0.8935, 0.2023, 0.8869], ["Al", 0.7405, 0.6013, 0.6707], ["Al", 0.6479, 0.0285, 0.5354], ["O", 0.8947, 0.4517, 0.7408], ["Al", 0.2646, 0.5454, 0.7893], ["O", 0.3224, 0.2819, 0.6135], ["O", 0.3891, 0.5394, 0.8104], ["O", 0.562, 0.2697, 0.911], ["O", 0.8268, 0.7876, 0.5749], ["Al", 0.3963, 0.827, 0.8701], ["Al", 0.3978, 0.9352, 0.7643], ["Al", 0.0727, 0.4097, 0.5697], ["O", 0.3247, 0.9423, 0.5113], ["O", 0.0777, 0.979, 0.681], ["O", 0.7645, 0.9184, 0.7193], ["O", 0.9701, 0.4406, 0.8153], ["Al", 0.8166, 0.0004, 0.757], ["O", 0.769, 0.1733, 0.9181], ["O", 0.0772, 0.6893, 0.8946], ["Al", 0.4391, 0.9003, 0.5347], ["O", 0.455, 0.6658, 0.5897], ["O", 0.0746, 0.8855, 0.5831], ["Al", 0.7011, 0.3645, 0.674], ["Al", 0.6573, 0.7784, 0.6512], ["O", 0.2505, 0.3754, 0.6701], ["O", 0.7055, 0.6667, 0.6246], ["Al", 0.8482, 0.4413, 0.558], ["Al", 0.6618, 0.5259, 0.8518], ["O", 0.18, 0.4774, 0.8172], ["Al", 0.5854, 0.1864, 0.6819], ["O", 0.0862, 0.4449, 0.9093], ["O", 0.5231, 0.9946, 0.524], ["Al", 0.2735, 0.3057, 0.9409], ["O", 0.2516, 0.754, 0.5617], ["O", 0.6827, 0.783, 0.9256], ["O", 0.1261, 0.0441, 0.5281], ["O", 0.8653, 0.5787, 0.689], ["O", 0.1436, 0.3227, 0.545], ["Al", 0.004, 0.9294, 0.801], ["O", 0.1418, 0.7785, 0.7112], ["O", 0.4461, 0.7715, 0.5201], ["O", 0.1444, 0.1388, 0.7694], ["O", 0.2743, 0.4421, 0.948], ["O", 0.2594, 0.2319, 0.7215], ["Al", 0.1213, 0.24, 0.734], ["Al", 0.6231, 0.663, 0.9363], ["Al", 0.1003, 0.3843, 0.7991], ["Al", 0.5582, 0.7395, 0.8293], ["O", 0.508, 0.6882, 0.9638], ["O", 0.7394, 0.9675, 0.8738], ["O", 0.8408, 0.3568, 0.666], ["O", 0.1382, 0.6985, 0.6308], ["O", 0.2523, 0.0147, 0.585], ["Al", 0.7349, 0.8299, 0.8811], ["O", 0.6437, 0.385, 0.8523], ["O", 0.9792, 0.571, 0.6173], ["Al", 0.4717, 0.2032, 0.8188], ["O", 0.0309, 0.6184, 0.7525], ["O", 0.3363, 0.6983, 0.7096], ["Al", 0.9083, 0.5948, 0.7399], ["Al", 0.4827, 0.9925, 0.8454], ["O", 0.4902, 0.0082, 0.792], ["O", 0.8335, 0.5781, 0.5594], ["O", 0.7658, 0.3253, 0.7886], ["O", 0.8861, 0.0288, 0.6649], ["Al", 0.2247, 0.7122, 0.6749], ["O", 0.9223, 0.654, 0.9507], ["Al", 0.0302, 0.0052, 0.8749], ["O", 0.0043, 0.8805, 0.8554], ["O", 0.9313, 0.7928, 0.7005], ["O", 0.0979, 0.8232, 0.7915], ["O", 0.3736, 0.8425, 0.9932], ["Al", 0.0966, 0.5591, 0.6412], ["Al", 0.4329, 0.9465, 0.9524], ["Al", 0.415, 0.0753, 0.6948], ["O", 0.5303, 0.7897, 0.6554], ["Al", 0.6774, 0.2543, 0.94], ["O", 0.8572, 0.7904, 0.8988], ["Al", 0.2641, 0.0509, 0.5322], ["O", 0.9899, 0.9522, 0.7459], ["O", 0.9196, 0.0614, 0.8986], ["O", 0.4294, 0.3026, 0.85], ["Al", 0.6396, 0.3191, 0.7635], ["O", 0.6783, 0.2366, 0.5632], ["Al", 0.4204, 0.8451, 0.6713], ["O", 0.7292, 0.9961, 0.9562], ["O", 0.5127, 0.1201, 0.857], ["O", 0.4924, 0.309, 0.5639], ["O", 0.4196, 0.5281, 0.6627], ["O", 0.6511, 0.6982, 0.5411], ["O", 0.3595, 0.4783, 0.5886], ["Al", 0.2727, 0.4081, 0.6184], ["Al", 0.97, 0.0622, 0.7095], ["O", 0.8628, 0.9528, 0.8035], ["Al", 0.974, 0.7577, 0.8743], ["O", 0.2418, 0.3344, 0.8882], ["O", 0.9235, 0.4452, 0.9687], ["Al", 0.8133, 0.7356, 0.948], ["O", 0.4145, 0.8887, 0.586], ["O", 0.0367, 0.0503, 0.8243], ["O", 0.3103, 0.0051, 0.9494], ["O", 0.2828, 0.5006, 0.7395], ["O", 0.5049, 0.7703, 0.7839], ["Al", 0.605, 0.0444, 0.9649], ["O", 0.7128, 0.9109, 0.5354], ["O", 0.2711, 0.5763, 0.8798], ["O", 0.7577, 0.3926, 0.5926], ["O", 0.1535, 0.4664, 0.606], ["O", 0.3736, 0.3972, 0.5072]]}, "definitions": "The barrier for holes is the channel's valence edge less the insulator's, and that for electrons is the insulator's conduction edge less the channel's. By our own rule, the glass's valence edge passes over one filled level for every 20 anions, which in oxides usually puts it 0.2 to 0.7 eV under the highest, and with nitrogen can put it further. Its conduction edge passes over up to as many empty levels that are spread over fewer than ten atoms.", "notes_on_the_results": {"caveats": ["The channel has next to no gap in this calculation, and any that the real one has would lower the barrier for electrons."]}, "run_times": ["r²SCAN and HSE06 on the channel's crystal in our DFT code (8 atoms): 59 s on 16 vCPUs (AMD EPYC).", "melt, quench and vibrations of the glass with PET-MAD, 6 runs (125 atoms): 1,840 to 2,189 s each on 4 vCPUs (Intel Xeon).", "r²SCAN relaxation of the glass in our DFT code, 6 runs (125 atoms): 111 to 282 s each on 16 vCPUs (AMD EPYC, Intel Xeon).", "levels of the glass in our DFT code, once with HSE06 and twice with dielectric-dependent PBE0, 6 runs (125 atoms): 141 to 354 s each on 16 vCPUs (AMD EPYC, Intel Xeon).", "melt and quench of the insulator on the channel with PET-MAD, 10 runs (315 atoms): 765 to 2,142 s each on 16 vCPUs (AMD EPYC, Intel Xeon).", "r²SCAN relaxation of the stack in our DFT code, 10 runs (315 atoms): 321 to 1,099 s each on 16 vCPUs (AMD EPYC, Intel Xeon)."]}